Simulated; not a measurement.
{"material": "amorphous Sc₀.₉Ta₀.₁O₁.₆ on 4H-SiC", "family": "amorphous insulators on GaN and silicon carbide", "design": {"channel": "4H-SiC", "host": "Sc", "guest": "Ta", "share": 0.1, "nitrogen": 0}, "what": "band alignment of amorphous Sc₀.₉Ta₀.₁O₁.₆ on 4H-SiC(0001)", "method": "The line-up is the mean of 5 stacks in r²SCAN, and the insulator's edges are the median of 6 vibrating cells in dielectric-dependent PBE0. All were quenched with the learned potential PET-MAD. The channel's edges are HSE06's, with spin–orbit coupling. The code is our DFT code, but for the channel's lattice and spin–orbit shift and the permittivity, which are VASP's. The interfaces are abrupt, with no interlayer. A stack has a gap if r²SCAN gives it over 0.3 eV at its one k-point. The others are averaged in, and the barriers are unsound if they are the majority. VASP is version 6.6.1, in our patched build r9 for the channel, and our patched build r10 for the permittivity. Stacks and cells of the glass are tested by their structures, with limits of our own, and those that fail are left out of the means. A stack fails if no chain of bonds leads through its insulator, if it holds a molecule of N₂, or if it partly crystallised. A cell of the glass fails for either of the last two reasons, and also counts as partly crystallised if neighbouring cations' bond-order vectors q₆ overlap by over 0.5 on average. One with a bond between two anions is also run in r²SCAN on 2×2×2 k-points, and fails unless it has a gap of at least 0.5 eV there. Any that fail several tests are counted under only one. The method's own check against measurements was made without these tests. In 3 of the 6 cells of the glass that count, the conduction edge passes over a different number of empty levels in the snapshot than at rest, so its shift with the vibrations is partly a change of level. PET-MAD gives forces in two ways, as the gradient of its energy and by a quicker direct prediction, which needn't agree with it. The glass alone was quenched with the gradient. The stacks, and the glasses in the method's own check against measurements, were quenched with the direct forces. On average, the middles of the stacks' films are 98% as dense as the glass. The optical permittivity is from r²SCAN in VASP.", "check_against_measurements": {"summary": "Barriers for holes were compared with 18 photoemission values from three groups, mostly of simple oxides on GaN. A change of insulator within one group's values was 0.63 eV off, against 1.03 eV for predicting no change, but among the metal oxides alone it was hardly better than predicting no change. Barriers for electrons failed the same check (1.6 eV off, no better than no change), and oxynitrides, the interface's own dipole and the other properties are unchecked.", "properties": {"barrier for holes": {"bar": "missed, with an error in a change of 0.63 eV, where 0.5 was allowed and predicting no change gives 1.03", "least_change_taken_as_resolved": "0.65 eV"}}, "failed": {"barrier for electrons": "an error in a change of 1.63 eV, against a bar of 0.50 and 1.60 for predicting no change"}}, "known_limit": "Against 12 measured cases on GaN and SiC, ten of this method's conduction edges were within about 0.8 eV, as often high as low. MgO's was about 3 eV too low, and that of an oxide of Al and Ti 1.5 eV too high. So a change in the barrier for electrons between insulators was no better than predicting none.", "caveats": ["By our own rule, a cell is partly crystallised if its cations' strongest Bragg peak is over half a perfect crystal's. Glassy ones have 0.15 to 0.4 of it, and some lie between.", "The hybrid's gaps of these glasses can miss those of real films by about 2 eV either way. Silica's is 9.9 eV against a measured 8.9 (Afanas'ev and Stesmans, 2000), and MgO's barriers on GaN are 2.3 eV for holes and 0.1 for electrons, against a measured 1.2 and 2.8 (Supardan and colleagues, 2019)."], "percent_of_stacks_with_a_gap": null, "channel_gap_ev": 3.137, "values": {"electron_barrier_ev": null, "hole_barrier_ev": null, "insulator_gap_ev": 5.641, "density_g_cm3": 4.354, "optical_permittivity": 4.284}, "standard_errors_of_sampling": {"electron_barrier_ev": null, "hole_barrier_ev": null, "insulator_gap_ev": 0.087, "density_g_cm3": 0.026, "optical_permittivity": 0.033}, "tests_of_the_structures": {"stacks": {"calculated": 10, "passed": 5, "partly_crystallised": 5}, "cells_of_the_glass": {"calculated": 6, "passed": 6}}, "definitions": "The barrier for holes is the channel's valence edge less the insulator's, and that for electrons is the insulator's conduction edge less the channel's. By our own rule, the glass's valence edge passes over one filled level for every 20 anions, which in oxides usually puts it 0.2 to 0.7 eV under the highest, and with nitrogen can put it further. Its conduction edge passes over up to as many empty levels that are spread over fewer than ten atoms.", "notes_on_the_results": {"why_null": "Values of percent_of_stacks_with_a_gap, electron_barrier_ev and hole_barrier_ev that aren't known to be sound are left out."}, "run_times": ["r²SCAN and HSE06 on the channel's crystal in our DFT code (8 atoms): 8 s on 16 vCPUs (Intel Xeon).", "melt and quench of the insulator on the channel with PET-MAD, 10 runs (279 atoms): 641 to 1,990 s each on 16 vCPUs (AMD EPYC, Intel Xeon).", "r²SCAN relaxation of the stack in our DFT code, 10 runs (375 atoms): 210 to 721 s each on 16 vCPUs (Intel Xeon).", "melt, quench and vibrations of the glass with PET-MAD, on its energy's gradient, 6 runs (104 atoms): 2,960 to 3,583 s each on 4 vCPUs (AMD EPYC).", "r²SCAN relaxation of the glass in our DFT code, 6 runs (104 atoms): 109 to 654 s each on 16 vCPUs (AMD EPYC, Intel Xeon).", "levels of the glass in our DFT code, once with HSE06 and twice with dielectric-dependent PBE0, 6 runs (104 atoms): 210 to 414 s each on 16 vCPUs (AMD EPYC)."]}